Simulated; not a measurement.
{"material": "amorphous Ge₁₅As₁₁Se₅₅S₁₉", "nominal_atomic_percent": {"As": 11.0, "Ge": 15.0, "S": 19.0, "Se": 55.0}, "how_its_cells_were_made": "A learned potential (a NEP) cooled 6 melts of about 100 atoms (starting temperature 1200 K) at 0.7 K/ps, under 0.3 GPa, and another, PET-MAD, annealed them. VASP, in r²SCAN+rVV10 without spin, then relaxed each glass's atoms and volume at 0 K. The melts were cooled under a load, which was chosen to bring six trial glasses near their measured densities. So fast a quench leaves more disorder than a real glass has, and the composition may really crystallise or unmix.", "cell": "Number 1 of 6. One cell's values scatter about the glass's.", "atoms_in_the_cell": {"As": 10, "Ge": 15, "S": 19, "Se": 54}, "structure": {"method": "A learned potential's quench, last relaxed in r²SCAN+rVV10 by our DFT code.", "cubic_cell_side_angstrom": 14.176, "positions_angstrom": {"As": [[12.08, 0.39, 11.75], [0.53, 0.55, 5.58], [1.25, 2.41, 8.47], [4.82, 3.0, 8.04], [3.96, 10.9, 10.05], [1.16, 7.17, 0.52], [12.72, 10.81, 10.16], [10.54, 12.08, 1.5], [9.29, 4.78, 4.55], [13.38, 13.81, 0.53]], "Ge": [[1.73, 6.5, 3.89], [9.75, 2.56, 10.71], [7.52, 0.68, 6.86], [8.77, 11.84, 6.07], [5.19, 12.91, 12.42], [9.6, 8.14, 12.92], [11.06, 6.63, 1.46], [10.41, 4.68, 12.7], [3.32, 4.29, 11.21], [9.28, 9.67, 8.75], [1.04, 12.75, 2.93], [6.31, 9.52, 6.75], [1.87, 9.47, 12.73], [12.61, 5.79, 4.39], [8.5, 11.65, 13.15]], "S": [[10.82, 6.0, 5.69], [4.52, 0.48, 13.71], [0.28, 6.3, 5.56], [9.58, 2.6, 12.94], [14.1, 8.73, 13.56], [13.59, 2.03, 11.12], [12.62, 7.38, 2.84], [12.69, 0.98, 6.47], [13.4, 11.18, 8.0], [0.15, 12.57, 4.97], [5.63, 6.96, 10.84], [14.17, 9.38, 7.39], [11.11, 8.02, 11.27], [3.72, 13.03, 10.73], [10.63, 8.67, 0.62], [8.49, 13.13, 7.87], [12.57, 8.13, 7.97], [10.75, 0.75, 9.94], [7.04, 9.92, 8.82]], "Se": [[11.09, 4.49, 10.46], [10.05, 9.9, 6.5], [2.61, 11.29, 14.1], [3.6, 1.61, 3.82], [2.34, 5.85, 9.69], [10.33, 11.42, 9.96], [3.84, 13.6, 4.67], [10.57, 2.79, 4.28], [9.84, 13.25, 4.52], [5.22, 0.64, 7.47], [3.97, 2.23, 10.18], [6.7, 3.46, 2.53], [4.91, 6.3, 2.87], [1.21, 1.55, 12.36], [9.67, 7.48, 9.65], [1.87, 3.7, 13.04], [13.38, 2.96, 7.11], [1.57, 0.17, 7.77], [7.12, 7.47, 5.82], [7.88, 0.5, 4.48], [5.65, 2.6, 4.45], [10.85, 11.73, 13.22], [1.77, 9.92, 10.43], [12.54, 3.66, 3.32], [7.47, 6.19, 7.74], [0.32, 6.53, 10.74], [0.82, 0.74, 1.96], [4.87, 10.82, 13.52], [3.11, 7.54, 13.33], [8.51, 6.04, 13.11], [5.47, 5.09, 12.02], [7.4, 13.09, 11.58], [3.94, 9.31, 6.88], [13.32, 6.24, 8.7], [13.54, 13.05, 10.55], [11.31, 0.21, 1.62], [12.23, 5.26, 14.06], [13.88, 11.55, 1.37], [2.77, 3.51, 6.91], [7.48, 1.59, 1.35], [3.86, 6.2, 4.92], [8.62, 2.7, 7.47], [3.47, 11.44, 7.74], [7.75, 9.51, 12.41], [3.35, 12.16, 2.87], [6.66, 11.23, 5.16], [7.67, 2.96, 9.62], [6.23, 1.86, 13.55], [1.64, 4.4, 2.75], [8.13, 12.2, 1.25], [1.81, 8.42, 2.53], [9.08, 5.69, 2.32], [5.29, 6.37, 8.77], [3.55, 4.79, 1.45]]}}, "density": {"method": "The volume that VASP's r²SCAN+rVV10 gave after the learned potential's quench.", "known_error": "It was about 4% under the measured density in 32 chalcogenide glasses and films.", "g_per_cm3": 3.91}, "thermal_conductivity": {"method": "Calculated by the harmonic theory of Allen and Feldman, in r²SCAN+rVV10 without spin, by our plane-wave PAW DFT code. That relaxed the cell's atoms again at its volume, to 0.003 eV/Å, and found its force constants by perturbation theory, at 300 eV and Γ. They were interpolated to 4×4×4 wavevectors, with the long-ranged forces of the Born charges. A mode's diffusivity sums its couplings to the others by the heat flux, and we gave that sum's delta function a Gaussian's standard deviation of 0.45 meV, which is four spacings of the lower half of the modes. The modes have Bose–Einstein statistics, and the structure is frozen at every temperature. Anharmonicity, the long free paths of sound waves, any electrons' heat and a film's interfaces are left out.", "known_error": "It usually reads low, and it failed its check on changes. For about 35 chalcogenide glasses and films at room temperature, it gave a median of about 0.75 of the measured value, and 0.6 to 1.15 for eight in ten. Most bulk selenides read about 0.7, as did Ge₂Sb₂Te₅, the best-measured film, while one laboratory's films and two Te-rich glasses mostly read high. It followed the changes among bulk Ge–Ga–Se glasses, but among like tellurides it did worse than assuming none. Other temperatures are unchecked, and many such glasses soften or crystallise below 600 K.", "at_300_k_w_per_m_k": 0.126, "along_x_y_and_z_at_300_k_w_per_m_k": [0.129, 0.123, 0.127], "by_temperature_w_per_m_k": {"100 K": 0.114, "150 K": 0.121, "200 K": 0.124, "250 K": 0.125, "300 K": 0.126, "400 K": 0.127, "500 K": 0.128, "600 K": 0.128}}, "dielectric_response": {"method": "Perturbation theory in r²SCAN+rVV10 by our DFT code, on one shifted k-point, with the ions' part from the harmonic modes at Γ. One soft mode can dominate that part in a cell.", "known_error": "These weren't checked against measurements, and defect levels in a quenched cell's gap can inflate them. In 99 chalcogenide cells the electronic constant was a median 6% above that of a method in VASP, and the static one 9%.", "electronic_dielectric_constant": 6.35, "static_dielectric_constant": 8.06, "mean_born_charges_e": {"As": 1.77, "Ge": 2.49, "S": -1.09, "Se": -0.64}}, "run_times": ["r²SCAN+rVV10 relaxation, perturbation theory with a field and Allen–Feldman sums in our DFT code (98 atoms): 896 s on 16 vCPUs (AMD EPYC)."]}